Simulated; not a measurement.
{"formula": "Nb3Bi", "space_group": "Pm-3n", "property": "orbital make-up of the electronic states", "method": {"name": "r²SCAN, with Löwdin's projections of the states", "program": "our DFT code", "known_error": "In our tests on 61 crystals, our DFT code and VASP agreed within 0.05 eV on a centre and 1 point on a share nine times in ten, but another choice of orbitals often changes a share by 10 to 60% of itself, and typically moves a centre by 0.1 eV, or by 0.3 for an early metal's d and 0.7 for a metal's p."}, "notes": ["Our DFT code projects the states on free atoms' orbitals, made orthogonal by Löwdin's method, and our own script averages over energy, so counts and shares are approximate.", "A shell's centre is the mean energy of the middle 80% of its filled states, over all its element's atoms, and its marks are the means around their 10% and 90% points. Its count includes its share of the bonds, so a formally empty shell has one too.", "Energies are from the Fermi level, and states are counted down to −17 eV. A shell may have gaps between its marks, so its centre is a mean and needn't be a level. Weight in a distant band can pull a mark far out, and the centre too.", "Densities of states are of both spins, and are converged to about 5%, except beside narrow peaks and in dips. Those at the Fermi level are averaged over about 0.1 eV, so beside a steep edge they take in its tail.", "The rest of the states lies in shells that aren't named, such as most elements' outer s, or in no orbital, as between the atoms. Most metals' empty p shells aren't projected on, so their neighbours' counts and shares take in part of that weight.", "These states are calculated without spin–orbit coupling, which would split Bi 6p."], "structure": {"cell": {"a": 5.354}, "sites": [["Nb", "6c", 0.25, 0, 0.5], ["Bi", "2a", 0, 0, 0]], "relaxed_in": "r²SCAN", "starting_structure": "a calculated one from the Materials Project"}, "values": {"filled_shells": {"Nb 4d": {"electrons_per_atom": 4.4, "centre_eV": -1.88, "lower_mark_eV": -4.5, "upper_mark_eV": -0.4}, "Bi 6s": {"electrons_per_atom": 1.4, "centre_eV": -12.14, "lower_mark_eV": -12.5, "upper_mark_eV": -10.1}, "Bi 6p": {"electrons_per_atom": 3.3, "centre_eV": -4.16, "lower_mark_eV": -5.5, "upper_mark_eV": -1.7}}, "states_at_the_fermi_level_per_eV_per_atom": 0.31, "mean_states_per_eV_per_atom_in_ranges_from_the_fermi_level": {"−1.5 to 0 eV": 1.03, "−0.3 to 0 eV": 0.54, "0 to 0.3 eV": 0.28, "0 to 1.5 eV": 0.51}, "shares_at_the_fermi_level_percent": {"Nb 4d": 93, "Bi 6p": 1, "the rest": 5}, "states_at_the_fermi_level_per_eV_per_atom_of_its_element": {"Nb 4d": 0.38, "Bi 6s": 0.004, "Bi 6p": 0.017}}, "ground_state": {"method": "r²SCAN", "program": "our DFT code", "energy_above_hull_meV_per_atom": 0, "magnetic_order": "none"}, "notes_on_the_results": {"notes": ["Within 1.5 eV of the Fermi level the density of states, per eV and atom and averaged over about 0.1 eV, is highest (1.56) at −0.40 eV. It stays above half of that from −1.13 to −0.23 eV. Within 1.5 eV of the Fermi level it is lowest (0.27) at +0.15 eV."]}, "run_times": {"this_property": ["Our DFT code, r²SCAN single point with density of states (8 atoms, 7×7×7 k-mesh, 12×12×12 k-mesh for the density of states): 12 s on 4 vCPUs (AMD EPYC)."]}}